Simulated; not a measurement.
{"formula": "Na2Co(SeO4)2", "space_group": "P-1", "property": "band gap", "method": {"name": "HSE06, without phonons or spin–orbit coupling", "program": "dft", "known_error": "In our tests on 44 magnetic insulators of 3d metals, HSE06 missed the measured gap, mostly an edge of absorption, by 0.7 eV on average, and was usually too wide."}, "notes": ["Whether the gap is direct is judged in the zone of the magnetic cell, which is twice as large as the crystal's primitive cell and folds its bands.", "Excitations within a partly filled d shell can absorb light far below this gap.", "The remaining notes are on the crystal's structure and ground state.", "r²SCAN+U can choose the wrong magnetic order, or give one to a crystal that really has none."], "structure": {"cell": {"a": 4.841, "b": 5.897, "c": 6.972, "alpha": 70.5, "beta": 79.22, "gamma": 72.76}, "sites": [["Na", "2i", 0.275, 0.26, 0.342], ["Co", "1a", 0, 0, 0], ["Se", "2i", 0.3811, 0.3172, 0.7939], ["O", "2i", 0.2516, 0.6013, 0.6568], ["O", "2i", 0.2036, 0.243, 0.0256], ["O", "2i", 0.2779, 0.7046, 0.1786], ["O", "2i", 0.3416, 0.1074, 0.6984]], "relaxed_in": "r²SCAN+U (U = 2.3 eV on Co)", "starting_structure": "a calculated one from the Open Quantum Materials Database"}, "values": {"band_gap_eV": 4.48, "gap_type": "indirect, but nearly direct", "least_direct_gap_eV": 4.5, "sizes_of_the_largest_moments_within_atomic_spheres_μB": {"Co": 2.61}}, "ground_state": {"method": "r²SCAN+U", "program": "dft", "energy_above_hull_meV_per_atom": 25, "band_gap_eV": 3.4, "magnetic_order": "antiferromagnetic"}, "run_times": {"this_property": ["HSE06 single point with band energies (26 atoms, 18 k-points, bands at 7 k-points, spin-polarised): 50 s on 16 vCPUs (AMD EPYC)."]}}